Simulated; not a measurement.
{"formula": "Ni2RhZn4", "space_group": "I4/mmm", "property": "Bader charges", "method": {"name": "r²SCAN, with Bader's analysis of the density", "program": "our DFT code", "known_error": "In our tests on over 100 crystals, our DFT code's and VASP's mean charges of an element differed by 0.01 e in the median, and by about 0.3 e at most, in perchlorates, where our DFT code's match a calculation with all the electrons."}, "notes": ["A Bader charge is not an oxidation state: in a salt it's usually smaller, and in an alloy it also counts how the atoms share the space.", "Our own script averages the atoms' charges, and gives any maximum of the density on a bond between two like atoms of a non-metal or metalloid to those atoms.", "Electrons between the atoms, as in an electride, count as an atom's unless the density has a maximum there."], "structure": {"cell": {"a": 5.706, "c": 5.845}, "sites": [["Ni", "4c", 0, 0.5, 0], ["Rh", "2a", 0, 0, 0], ["Zn", "8f", 0.25, 0.25, 0.25]], "relaxed_in": "r²SCAN", "starting_structure": "a calculated one from the Alexandria database"}, "values": {"mean_charges_e": {"Ni": -0.23, "Rh": -0.72, "Zn": 0.29}, "mean_basin_volumes_Å3": {"Ni": 13.1, "Rh": 17.1, "Zn": 12.9}}, "ground_state": {"method": "r²SCAN", "program": "our DFT code", "energy_above_hull_meV_per_atom": 57, "magnetic_order": "none"}, "run_times": {"this_property": ["Our DFT code, r²SCAN single point with Bader charges (7 atoms, 864 k-points): 26 s on 4 vCPUs (AMD EPYC)."]}}